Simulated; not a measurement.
{"formula": "NaCuTiTeSe2", "space_group": "P2_1/m", "property": "magnetic ground state among collinear orders", "method": {"name": "r²SCAN", "program": "dft", "known_error": "On metals with no moment on V to Ni or in an f shell in our tests, it told rightly whether a magnet has a net moment or is an antiferromagnet in 4 of 7, gave moments to 7 of 18 that have no magnetic order, and made weak magnets' moments several times too large. Its competing phases and elements may have used any of our builds. Put on one zero, their energies agreed within 0.13 meV per atom in nine of ten, but about one magnetic run in fifty ended in another state."}, "notes": ["The moments are spins alone, and a site's is that within a sphere whose radius is about 0.4 of its atom's shortest bond.", "The values with spin–orbit coupling rest on a further run, with no atom moved and the spins started along c. All the others leave it out."], "caution": "Some of these results are doubtful; see the notes after them.", "values": {"magnetic_order": "antiferromagnetic", "kind_of_order_is_decided_in_this_method": false, "net_moment_μB_per_formula_unit": 0.0, "site_moments_μB": {"Ti": [0.17, -0.17]}, "with_spin_orbit": {"sizes_of_spin_moments_μB": {"Ti": 0.2}}, "without_it_on_the_same_k_points": {"sizes_of_spin_moments_μB": {"Ti": 0.19}}, "list_of_orders": [{"order": "the ground state's order (spins opposed in all of the Ti–Ti pairs at 6.96 Å and all at 7.06 Å)", "energy_meV_per_magnetic_atom": 0.0}, {"order": "parallel spins", "energy_meV_per_magnetic_atom": 0}, {"order": "spins opposed in all of the Ti–Ti pairs at 6.96 Å and none at 7.06 Å", "energy_meV_per_magnetic_atom": 0.1}, {"order": "spins opposed in none of the Ti–Ti pairs at 6.96 Å and all at 7.06 Å", "energy_meV_per_magnetic_atom": 0.2}]}, "structure": {"cell": {"a": 8.011, "b": 3.751, "c": 9.367, "beta": 108}, "sites": [["Na", "2e", 0.2038, 0.25, 0.2235], ["Cu", "2e", 0.0774, 0.25, 0.5954], ["Ti", "2e", 0.6793, 0.25, 0.1595], ["Te", "2e", 0.7321, 0.25, 0.4655], ["Se", "2e", 0.106, 0.25, 0.8575], ["Se", "2e", 0.556, 0.25, 0.8648]], "relaxed_in": "r²SCAN", "starting_structure": "a calculated one from the Open Quantum Materials Database"}, "ground_state": {"method": "r²SCAN", "program": "dft", "energy_above_hull_meV_per_atom": 0}, "notes_on_the_results": {"notes": ["By their coarse meshes of k-points, the list's energies can be several meV off.", "The magnetic order is undecided, since the lowest states are too close to rank with confidence. The values are for one of them. Spins are parallel out to 6.60 Å, and opposed in all of the Ti–Ti pairs at 6.95 Å and in all at 7.10 Å. The spins form (100) layers 2.7 to 4.9 Å apart, two up and two down. DFT often gives a metal weak moments that the real one lacks, so this one's may not be real.", "This is the lowest state found from ten collinear starts. The list's distances and energies, per Ti, are from rougher runs with fewer k-points, on the structure relaxed from parallel spins. With the two compared states relaxed and with the full k-points, this state lies 1.7 meV per Ti below parallel spins. The list leaves out the state without moments, which lies at +1.8.", "The ground state's bands, in r²SCAN, touch or overlap only slightly, and that functional can close a real gap."]}}